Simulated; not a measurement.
{"formula": "C16H16BClFeO3", "space_group": "P-1", "property": "band gap", "method": {"name": "HSE06, without phonons or spin–orbit coupling, but for the values that name the coupling", "program": "dft", "known_error": "In our tests on crystals of molecules or rare-gas atoms, HSE06's gap was 2 to 4.6 eV narrower than our G₀W₀'s and 3.8 narrower than one measured band gap, though 0.3 above one edge of absorption."}, "notes": ["If this gap lies between the filled and the empty d levels of Fe, HSE06 may overstate it, since in pyrite it sets such levels over 1 eV farther apart than GW does (Zhang and Jiang, 2021, Front. Chem. 9, 747972).", "Coordinates of k are in the reciprocal axes of the conventional cell."], "values": {"band_gap_eV": 5.01, "gap_type": "indirect, but nearly direct", "valence_top_at": "zone-boundary point k = (0.5, 0.5, 0.5)", "conduction_bottom_at": "Γ", "least_direct_gap_eV": 5.02, "least_direct_gap_at": "zone-boundary point k = (0.5, 0.5, 0)", "band_gap_with_spin_orbit_eV": 5.01}, "structure": {"cell": {"a": 7.696, "b": 7.986, "c": 13.234, "alpha": 81.19, "beta": 80.35, "gamma": 75.09}, "sites": [["Fe", "2i", 0.2314, 0.4749, 0.1764], ["H", "2i", 0.0054, 0.8873, 0.9221], ["H", "2i", 0.0053, 0.7743, 0.5499], ["H", "2i", 0.052, 0.7639, 0.2876], ["H", "2i", 0.1961, 0.9547, 0.9452], ["H", "2i", 0.1701, 0.844, 0.4554], ["H", "2i", 0.2158, 0.7375, 0.9226], ["H", "2i", 0.161, 0.4514, 0.397], ["H", "2i", 0.2304, 0.6474, 0.5376], ["H", "2i", 0.3135, 0.1331, 0.8056], ["H", "2i", 0.3066, 0.0553, 0.4933], ["H", "2i", 0.3145, 0.3845, 0.6396], ["H", "2i", 0.322, 0.8081, 0.1348], ["H", "2i", 0.4177, 0.2922, 0.5239], ["H", "2i", 0.4055, 0.4781, 0.8519], ["H", "2i", 0.4678, 0.754, 0.3664], ["H", "2i", 0.5057, 0.7022, 0.6923], ["B", "2i", 0.1096, 0.288, 0.2365], ["C", "2i", 0.0435, 0.5701, 0.1145], ["C", "2i", 0.1514, 0.8741, 0.9003], ["C", "2i", 0.1527, 0.8387, 0.7149], ["C", "2i", 0.1473, 0.7813, 0.5339], ["C", "2i", 0.1963, 0.926, 0.7872], ["C", "2i", 0.1924, 0.8809, 0.6091], ["C", "2i", 0.1811, 0.6719, 0.2728], ["C", "2i", 0.2379, 0.5058, 0.3297], ["C", "2i", 0.2792, 0.0633, 0.7504], ["C", "2i", 0.2753, 0.0198, 0.5757], ["C", "2i", 0.3174, 0.1137, 0.6449], ["C", "2i", 0.3239, 0.6959, 0.1918], ["C", "2i", 0.3433, 0.3354, 0.0853], ["C", "2i", 0.3998, 0.267, 0.608], ["C", "2i", 0.4151, 0.4261, 0.2839], ["C", "2i", 0.4674, 0.5446, 0.1989], ["O", "2i", 0.0723, 0.6999, 0.7518], ["O", "2i", 0.0858, 0.3658, 0.9234], ["O", "2i", 0.4212, 0.238, 0.0279], ["Cl", "2i", 0.2467, 0.0773, 0.2825]], "relaxed_in": "r²SCAN+rVV10", "starting_structure": "a measured one from the Crystallography Open Database"}, "ground_state": {"method": "r²SCAN+rVV10", "program": "dft", "energy_above_hull_meV_per_atom": 223, "band_gap_eV": 3.81, "magnetic_order": "none"}, "notes_on_the_results": {"notes": ["Spin–orbit coupling doesn't change the gap in r²SCAN on this structure, and so is taken not to change HSE06's.", "The remaining notes are on the crystal's structure and ground state.", "Its volume ends 7% smaller than in the measured structure from which it began. The calculation leaves out thermal and zero-point expansion."]}, "run_times": {"this_property": ["HSE06 single point with band energies (76 atoms, 8 k-points, bands at 4 k-points): 49 s on 32 vCPUs (Intel Xeon).", "r²SCAN single point, 2 runs (76 atoms): 17 s (60 k-points) and 25 s (18 k-points) on 16 vCPUs.", "r²SCAN single point with band energies, 2 runs (76 atoms, 18 k-points): 25 s (bands at 31 k-points) and 70 s (bands at 96 k-points) on 16 vCPUs.", "r²SCAN+SOC single point with band energies (76 atoms, 18 k-points, with a search for the band edges over many further k-points): 24 s on 16 vCPUs (AMD EPYC).", "Together these used 69 vCPU-minutes.", "Of these, the runs added for a study of the band edges with spin–orbit coupling (methods run: r²SCAN, r²SCAN+SOC) used 43 vCPU-minutes.", "A calculation may also rest on runs that weren't added for it."]}}